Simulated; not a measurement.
{"formula": "TiN", "space_group": "Fm-3m", "property": "the optical frequencies, with the atoms that move in each", "method": {"name": "lattice dynamics at Γ, starting from the crystal as relaxed in vdW-DF2", "program": "VASP 6.6.1", "run_in": "vdW-DF2", "as_run": ["VASP calculated the vibrations at Γ from displacements in vdW-DF2, for the relaxed crystal."], "in_general": "The harmonic frequencies at the zone centre of the primitive cell are calculated in the ground state's own method and magnetic order, for a metal or an insulator. They leave out the longitudinal shift, anharmonicity and the rest of the zone, so they can't show that a crystal is stable. Against 15 or more crystals' measurements, r²SCAN's and HSE06's highest frequency was typically 2 or 3% off, more if soft. Our DFT code gives the force constants, or VASP the forces on displaced atoms, from which our own scripts take them. The scripts impose the crystal's symmetry and the acoustic sum rule, and find the modes."}, "notes": ["VASP calculated the vibrations at Γ from displacements in vdW-DF2, for the relaxed crystal."], "values": {"lowest_optical_vibration_at_Γ_in_cm⁻¹": 459, "highest_vibration_at_Γ_without_the_longitudinal_shift_in_cm⁻¹": 459}, "structure": {"cell": {"a": 4.325}, "sites": [["Ti", "4a", 0, 0, 0], ["N", "4b", 0.5, 0.5, 0.5]], "relaxed_in": "vdW-DF2", "starting_structure": "a measured one from the Crystallography Open Database"}, "notes_on_the_results": {"notes": ["Optical vibrations at Γ in cm⁻¹: 459 (×3). Its kinetic energy is 77% N and 23% Ti.", "Each element's frequency in cm⁻¹, if one of its atoms moved in every primitive cell, all in step, with the other atoms held, as a root mean square over sites and directions: Ti 219 and N 404. That leaves out the forces between an atom and its own copies, the nearest 3.1 Å away, so an atom that moved alone could be far faster. The root mean square of all the frequencies at Γ, with the three acoustic ones as zero, is 325 cm⁻¹."]}, "run_times": {"this_calculation": ["VASP, vdW-DF2 forces in one displaced cell for Γ phonons, 2 runs (2 atoms, 21×21×21 k-mesh): 60 to 77 s each on 16 vCPUs (Intel Xeon)."]}}